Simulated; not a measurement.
{"formula": "LaBiV2O8", "space_group": "I-4m2", "property": "second-order optical susceptibility", "method": {"name": "r²SCAN perturbation theory to third order, for the electrons at low frequency with the ions held", "program": "The DFT code for the response for the crystal's structure, with our own scripts for the figures over directions", "known_error": "In our tests on 17 crystals with gaps over 1.5 eV in r²SCAN, a main entry was typically 15% from the one measured with infrared light and at worst 3 times it, in NaNO₂, and small entries were far rougher."}, "notes": ["The response has local fields but no excitons, and keeps r²SCAN's own gap, which is about 3.6 eV on its k-mesh, though a mesh can miss the band edges.", "d is half of χ⁽²⁾, in Voigt's notation with x, y and z along a, b and c. Symmetry, and Kleinman's at low frequency, gives the entries that aren't listed, and all change sign in the inverted crystal.", "A powder's d is Kurtz and Perry's root mean square over orientations, which ignores phase matching. The largest d is a size, without its sign.", "Miller's ratio is the powder's d over the cube of the mean linear susceptibility.", "The tests that give the known error had no compound of Bi.", "The values leave out spin–orbit coupling.", "The remaining notes are on the crystal's structure and ground state.", "With spin–orbit coupling a gap in r²SCAN is usually too narrow, so it needn't be nearer the real one than the gap without."], "values": {"powder_d_pm_per_V": 0.12, "largest_d_with_pump_and_harmonic_polarised_alike_pm_per_V": 0.17, "light_polarised_for_that_d": "at θ = 55° from z and φ = 0° from x", "d_pm_per_V": {"d31": -0.14}, "refractive_indices_for_light_polarised": {"across c": 2.051, "along c": 2.319}, "miller_ratio_pm_per_V": 0.003}, "structure": {"cell": {"a": 7.389, "c": 6.494}, "sites": [["La", "2a", 0, 0, 0], ["Bi", "2c", 0, 0.5, 0.25], ["V", "2b", 0, 0, 0.5], ["V", "2d", 0, 0.5, 0.75], ["O", "8i", 0.1804, 0, 0.6656], ["O", "8i", 0.323, 0, 0.0799]], "relaxed_in": "r²SCAN", "starting_structure": "a calculated one from the Materials Project"}, "ground_state": {"method": "r²SCAN", "program": "dft", "energy_above_hull_meV_per_atom": 7, "magnetic_order": "none"}, "notes_on_the_results": {"notes": ["The structure was relaxed with older ones.", "The remaining notes are on the crystal's structure and ground state.", "Without spin–orbit coupling, a wide gap in r²SCAN of an oxide of Bi is typically within about 10% of the measured edge of absorption."]}, "run_times": {"this_property": ["r²SCAN DFPT Raman tensors and χ⁽²⁾ with their ground state (12 atoms, 3×3×3 k-mesh, further k-points of its own for the field's response): 2.4 min on 16 vCPUs (Intel Xeon)."]}}